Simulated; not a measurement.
{"guest": "Ge", "face": "Cu(100)", "about": "Ge in place of Cu, from the face inwards. That bears on whether it gathers at the face of a growing film of Cu, or is buried in it.", "method": "Plane-wave PAW DFT in VASP 6.6.1, with its usual datasets at 450 eV. rev-vdW-DF2 made the structures, from the proposals of the learned potential PET-MAD. RPBE, BEEF-vdW and r²SCAN+rVV10 are single points on those, with all lengths scaled to each one's own lattice. The face is an ideal one, in a small cell with no other defect, and energies are electronic unless they say otherwise. The slab is Cu63, 10.8 Å thick with its lowest 18 atoms held, in a cell of 0.59 nm² by 24.3 Å. Its k-mesh is 3×3 for structures and 7×7 for energies, which are extrapolated from a Gaussian smearing of 0.2 eV, and have a dipole correction. The slab's runs have no spin, and each state was tested for a magnet from one start in rev-vdW-DF2. Against rev-vdW-DF2's, lengths are +2.0% in RPBE, +1.6% in BEEF-vdW, -1.0% in r²SCAN+rVV10. The guest is counted from solid Ge, and the atom that it replaces from solid Cu.", "search": "One Cu atom was replaced in each of 4 of its planes. At each site, PET-MAD relaxed 32 starts up to 1.5 Å off the site, and DFT the lowest one or two that stayed within 2.4 Å of it and left the other atoms on theirs. Any structure in which whole planes of the film had slid was set aside, even if lower, since these values are for the unfaulted film. The guest may be lower between the atoms, on top of the face, or where a neighbour has filled the site, none of which is sought here, and nor is any barrier.", "known_errors": ["Our check against measurements, mostly quoted ones, had only lone atoms in pure metals, with no halogen and only two on a lattice site. It added the interstitials' zero-point energies. For the deepest H's energy against the enthalpy of solution in the bulk, in 14 cases (H), rev-vdW-DF2 was off by a mean 0.11 eV (24% of their mean size), and by 21% in the changes between them, which met our mark. The first figure is 42% in RPBE, 52% in BEEF-vdW and 23% in r²SCAN+rVV10. For the face's state against the deepest, beside the enthalpy of segregation, in 15 cases (C, S, Si and H), rev-vdW-DF2 was off by a mean 0.29 eV (23% of their mean size), and by 56% in the changes between them, which missed our mark. The first figure is 25% in RPBE, 25% in BEEF-vdW and 30% in r²SCAN+rVV10. Those on a lattice site were off by 0.70 eV (50%) and 0.75 eV (79%), against measurements that we had marked beforehand as weak.", "In random samples, the differences between a case's states and tops moved by a mean 0.01 eV (1% of their mean size) and at most 0.10 eV, in 174 cases, with two more k-points each way in rev-vdW-DF2. Lone atoms' formation energies then moved by a mean 0.01 eV (1% of their mean size) and at most 0.14 eV, in 171 cases. The Bader charges' grid wasn't tested.", "Our DFT code, a second code with its own datasets, differed on the energies between states and tops by a mean 0.02 eV (1% of their mean size) and at most 0.14 eV, in 122 cases, and in r²SCAN+rVV10 by a mean 0.02 eV (1% of their mean size) and at most 0.15 eV, in 122 cases. It didn't repeat the formation energies.", "On lattice sites, a larger slab moved those differences in rev-vdW-DF2 by a mean 0.11 eV (13% of their mean size) and at most 0.53 eV, in 18 cases, and the formation energies by a mean 0.09 eV (5% of their mean size) and at most 0.59 eV, in 20 cases.", "Between the atoms, a larger slab moved those differences in rev-vdW-DF2 by a mean 0.08 eV (4% of their mean size) and at most 0.37 eV, in 9 cases, and the formation energies by a mean 0.05 eV (4% of their mean size) and at most 0.20 eV, in 9 cases.", "With three times the starts, on the same potential, 1 of 119 states and 1 of 15 tops were new or over 0.05 eV lower."], "sites": [{"site_under_the_outermost_atoms_Å": 0.0, "the_guest_lies": "in the site", "formation_energy_eV": {"rev-vdW-DF2": -0.59, "RPBE": -0.47, "BEEF-vdW": -0.44, "r²SCAN+rVV10": -0.7, "range": "0.26 eV, 47% of their mean size", "signs": "agree"}, "energy_over_that_at_5.4_Å_eV": {"rev-vdW-DF2": -0.58, "RPBE": -0.48, "BEEF-vdW": -0.45, "r²SCAN+rVV10": -0.66, "range": "0.21 eV, 39% of their mean size", "signs": "agree"}, "in_rev-vdW-DF2": {"move_off_the_site_Å": 0.22, "height_over_the_clean_face's_outermost_atoms_Å": 0.22, "nearest_neighbours_Å": {"Cu": [2.56, 2.56, 2.56, 2.56, 2.66, 2.67, 2.67, 2.67]}, "bader_charge_e": 0.0, "largest_move_of_a_film_atom_Å": 0.04, "it_and_its_neighbours_Å": "Ge 0.00 0.00 0.22; Cu -0.01 2.55 0.04; Cu 2.55 -0.01 0.04; Cu -0.01 -2.55 0.04; Cu -2.55 -0.01 0.04; Cu 1.27 1.27 -1.75; Cu -1.28 1.27 -1.75; Cu 1.27 -1.28 -1.75; Cu -1.28 -1.28 -1.75"}}, {"site_under_the_outermost_atoms_Å": 1.8, "the_guest_lies": "in the site", "formation_energy_eV": {"rev-vdW-DF2": 0.14, "RPBE": 0.14, "BEEF-vdW": 0.18, "r²SCAN+rVV10": 0.12, "range": "0.06 eV, 41% of their mean size", "signs": "agree"}, "energy_over_that_at_5.4_Å_eV": {"rev-vdW-DF2": 0.15, "RPBE": 0.14, "BEEF-vdW": 0.17, "r²SCAN+rVV10": 0.15, "range": "0.03 eV, 20% of their mean size", "signs": "agree"}, "in_rev-vdW-DF2": {"move_off_the_site_Å": 0.04, "height_over_the_clean_face's_outermost_atoms_Å": -1.71, "nearest_neighbours_Å": {"Cu": [2.55, 2.55, 2.55, 2.56, 2.58, 2.58, 2.58, 2.58, 2.58, 2.58, 2.58, 2.58]}, "bader_charge_e": 0.08, "largest_move_of_a_film_atom_Å": 0.08, "it_and_its_neighbours_Å": "Ge 0.00 0.00 -1.71; Cu 1.30 1.30 0.07; Cu -1.30 1.30 0.07; Cu 1.30 -1.30 0.07; Cu -1.30 -1.30 0.07; Cu 0.00 -2.58 -1.71; Cu 2.58 0.00 -1.71; Cu -2.58 0.00 -1.71; Cu 0.00 2.58 -1.71; Cu -1.29 1.29 -3.54; Cu 1.29 1.29 -3.54; Cu -1.29 -1.29 -3.54; Cu 1.29 -1.29 -3.54"}}, {"site_under_the_outermost_atoms_Å": 3.6, "the_guest_lies": "in the site", "formation_energy_eV": {"rev-vdW-DF2": 0.01, "RPBE": 0.01, "BEEF-vdW": 0.02, "r²SCAN+rVV10": 0.0, "range": "0.02 eV, of values near zero", "signs": "too near zero to tell"}, "energy_over_that_at_5.4_Å_eV": {"rev-vdW-DF2": 0.02, "RPBE": 0.01, "BEEF-vdW": 0.01, "r²SCAN+rVV10": 0.03, "range": "0.02 eV, of values near zero", "signs": "too near zero to tell"}, "in_rev-vdW-DF2": {"move_off_the_site_Å": 0.03, "height_over_the_clean_face's_outermost_atoms_Å": -3.53, "nearest_neighbours_Å": {"Cu": [2.57, 2.57, 2.57, 2.57, 2.58, 2.58, 2.58, 2.58, 2.59, 2.59, 2.59, 2.59]}, "bader_charge_e": 0.03, "largest_move_of_a_film_atom_Å": 0.08, "it_and_its_neighbours_Å": "Ge 0.00 0.00 -3.53; Cu -2.57 0.00 -3.52; Cu 0.00 -2.57 -3.52; Cu 0.00 2.57 -3.52; Cu 2.57 0.00 -3.52; Cu -1.29 1.29 -5.36; Cu 1.29 1.29 -5.36; Cu 1.29 -1.29 -5.36; Cu -1.29 -1.29 -5.36; Cu -1.28 -1.28 -1.68; Cu 1.29 -1.28 -1.68; Cu -1.28 1.29 -1.68; Cu 1.29 1.29 -1.68"}}, {"site_under_the_outermost_atoms_Å": 5.4, "the_guest_lies": "in the site", "formation_energy_eV": {"rev-vdW-DF2": -0.01, "RPBE": 0.0, "BEEF-vdW": 0.01, "r²SCAN+rVV10": -0.03, "range": "0.04 eV, of values near zero", "signs": "too near zero to tell"}, "in_rev-vdW-DF2": {"move_off_the_site_Å": 0.03, "height_over_the_clean_face's_outermost_atoms_Å": -5.33, "nearest_neighbours_Å": {"Cu": [2.57, 2.57, 2.57, 2.57, 2.58, 2.58, 2.58, 2.58, 2.59, 2.59, 2.59, 2.59]}, "bader_charge_e": 0.03, "largest_move_of_a_film_atom_Å": 0.08, "it_and_its_neighbours_Å": "Ge 0.00 0.00 -5.33; Cu 2.57 0.00 -5.33; Cu 0.00 -2.57 -5.33; Cu 0.00 2.57 -5.33; Cu -2.57 0.00 -5.33; Cu 1.29 -1.29 -3.50; Cu -1.29 -1.29 -3.50; Cu 1.29 1.29 -3.50; Cu -1.29 1.29 -3.50; Cu -1.29 1.29 -7.16; Cu 1.29 1.29 -7.16; Cu 1.29 -1.29 -7.16; Cu -1.29 -1.29 -7.16"}}], "run_times": ["rev-vdW-DF2 single points on a crystal at several volumes in VASP, 2 runs (1 to 2 atoms): 406 to 756 s each on 16 vCPUs (AMD EPYC).", "RPBE single points on a crystal at several volumes in VASP, 2 runs (1 to 2 atoms): 24 to 40 s each on 16 vCPUs (AMD EPYC).", "BEEF-vdW single points on a crystal at several volumes in VASP, 2 runs (1 to 2 atoms): 333 to 414 s each on 16 vCPUs (AMD EPYC).", "r²SCAN+rVV10 single points on a crystal at several volumes in VASP, 2 runs (1 to 2 atoms): 81 to 207 s each on 16 vCPUs (AMD EPYC).", "a search with the learned potential PET-MAD, 5 runs (63 atoms): 49 to 84 s each on 16 vCPUs (AMD EPYC).", "rev-vdW-DF2 relaxation of a slab in VASP, with the learned potential PET-MAD choosing the steps, 7 runs (63 atoms): 537 to 1,018 s each on 16 vCPUs (AMD EPYC, Intel Xeon).", "rev-vdW-DF2 single point on a slab in VASP, with Bader's charges by critic2, 5 runs (63 atoms): 1,084 to 1,966 s each on 16 vCPUs (AMD EPYC, Intel Xeon).", "RPBE, BEEF-vdW and r²SCAN+rVV10 single points on a slab in VASP, 5 runs (63 atoms): 5,183 to 8,906 s each on 16 vCPUs (AMD EPYC).", "rev-vdW-DF2 test for spin in VASP, 5 runs (63 atoms): 1,228 to 2,345 s each on 16 vCPUs (AMD EPYC, Intel Xeon)."]}